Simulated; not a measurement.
{"material": "amorphous In₈₂Zn₁₂W₆ oxide", "nominal_atomic_percent": {"In": 32.41, "O": 60.47, "W": 2.37, "Zn": 4.74}, "how_its_cells_were_made": "The learned potential PET-MAD-S 1.6 cooled 6 melts of about 99 atoms (starting temperature 2900 to 3300 K) at 64 to 210 K/ps, with its pressure corrected to DFT's, to 45% of their starting temperature, and then to 300 K in a few ps. VASP, in r²SCAN+rVV10 without spin, then relaxed each glass's atoms and volume at 0 K. Springs kept the hot anions from pairing. So fast a quench leaves more disorder than a real glass has, and the composition may really crystallise or unmix.", "cell": "Number 3 of 6. One cell's values scatter about the glass's.", "atoms_in_the_cell": {"In": 32, "O": 59, "W": 2, "Zn": 5}, "structure": {"method": "A learned potential's quench, last relaxed in r²SCAN+rVV10 by our DFT code.", "cubic_cell_side_angstrom": 10.865, "positions_angstrom": {"In": [[0.82, 8.7, 10.01], [8.84, 9.95, 10.58], [6.22, 3.79, 1.56], [6.48, 9.97, 3.15], [5.92, 6.9, 1.74], [3.12, 5.93, 10.49], [5.68, 2.05, 8.12], [3.15, 5.71, 3.2], [0.94, 0.27, 1.51], [3.52, 8.97, 0.96], [0.41, 1.21, 9.39], [1.0, 9.95, 6.92], [6.2, 8.25, 9.4], [3.31, 9.05, 4.04], [8.64, 1.59, 1.95], [3.4, 7.57, 7.22], [3.28, 1.42, 6.2], [6.17, 9.97, 6.55], [9.52, 10.47, 4.5], [9.11, 4.07, 4.19], [0.12, 5.7, 8.47], [3.33, 2.89, 0.29], [0.49, 4.18, 0.98], [3.45, 10.63, 9.06], [5.68, 0.65, 0.48], [9.0, 1.9, 6.76], [0.27, 6.8, 5.45], [3.1, 4.66, 6.76], [8.64, 2.96, 10.05], [8.26, 7.49, 4.61], [0.4, 7.91, 2.3], [7.89, 5.14, 7.33]], "O": [[3.88, 5.85, 5.23], [1.96, 7.51, 0.47], [2.13, 3.31, 5.19], [2.15, 1.7, 2.77], [10.26, 2.46, 5.12], [7.55, 3.14, 3.12], [9.93, 2.52, 8.47], [9.46, 3.44, 1.08], [10.05, 7.33, 9.58], [3.97, 5.84, 8.43], [4.59, 0.27, 7.38], [4.77, 1.87, 4.75], [4.73, 4.44, 10.78], [2.39, 8.75, 5.81], [9.61, 6.0, 4.12], [9.68, 1.0, 0.05], [5.14, 9.74, 4.74], [7.85, 3.48, 5.84], [10.55, 9.35, 0.91], [6.95, 3.64, 8.63], [1.94, 9.51, 2.55], [7.09, 2.27, 0.34], [9.23, 4.96, 9.66], [4.64, 10.46, 2.13], [7.87, 8.0, 0.14], [7.77, 0.6, 3.87], [1.55, 0.69, 5.16], [10.6, 8.24, 6.84], [10.48, 0.91, 3.03], [1.36, 2.23, 0.17], [7.21, 6.39, 9.01], [4.45, 1.59, 9.83], [10.07, 8.58, 3.92], [7.96, 9.23, 5.71], [1.65, 6.1, 6.99], [7.67, 9.68, 8.79], [7.05, 1.09, 6.81], [4.84, 7.27, 0.01], [4.97, 9.8, 10.31], [7.05, 6.24, 5.78], [9.87, 5.39, 6.81], [5.28, 8.37, 7.54], [5.31, 5.19, 2.9], [4.01, 3.01, 7.36], [1.9, 0.79, 7.92], [4.05, 7.62, 2.64], [0.34, 3.68, 3.14], [10.55, 10.12, 8.97], [7.07, 7.99, 3.0], [4.76, 2.27, 1.68], [2.16, 10.42, 10.78], [1.33, 4.9, 9.92], [7.37, 5.52, 0.83], [2.52, 4.69, 1.47], [1.45, 6.76, 3.7], [2.33, 8.83, 8.53], [10.06, 6.31, 1.18], [7.46, 10.63, 1.29], [9.97, 0.06, 6.46]], "W": [[1.02, 2.29, 4.16], [8.78, 6.4, 10.76]], "Zn": [[4.05, 1.24, 3.14], [9.08, 9.29, 7.49], [5.71, 5.14, 9.28], [6.68, 2.11, 4.81], [5.71, 5.58, 4.75]]}}, "density": {"method": "The volume that VASP's r²SCAN+rVV10 gave after the learned potential's quench.", "known_error": "It was 4% from the measured density (root mean square) in 45 oxide glasses and dense films.", "g_per_cm3": 6.88}, "thermal_conductivity": {"method": "Calculated by the harmonic theory of Allen and Feldman, in r²SCAN+rVV10 without spin, by our plane-wave PAW DFT code. That relaxed the cell's atoms again at its volume, to 0.003 eV/Å, and found its force constants by perturbation theory, at 500 eV and Γ. They were interpolated to 4×4×4 wavevectors, with the long-ranged forces of the Born charges. A mode's diffusivity sums its couplings to the others by the heat flux, and we gave that sum's delta function a Gaussian's standard deviation of 0.98 meV, which is four spacings of the lower half of the modes. The modes have Bose–Einstein statistics, and the structure is frozen at every temperature. Anharmonicity, the long free paths of sound waves, any electrons' heat and a film's interfaces are left out.", "known_error": "It usually reads low, and it failed its check on films. For about 55 bulk oxide glasses at room temperature, it gave a median 0.8 of the measured value, and 0.65 to 1.1 for eight in ten. About a quarter of those were measured as diffusivities, which we multiplied by our own heat capacities. For 19 oxide and nitride films the median was 0.8 too, but that range was 0.5 to 1.6, and it predicted the changes between one laboratory's films no better than assuming none. In–Zn and In–Ga–Zn oxides read 0.45 to 0.75, and no oxide of Hf or Zr could be checked. Other temperatures are nearly unchecked, and the cold values can be much lower still, as Si₃N₄'s was at 100 K.", "cautions": ["Some of these results are doubtful; see the notes after them."], "at_300_k_w_per_m_k": 0.809, "along_x_y_and_z_at_300_k_w_per_m_k": [0.85, 0.791, 0.786], "by_temperature_w_per_m_k": {"100 K": 0.461, "150 K": 0.603, "200 K": 0.699, "250 K": 0.764, "300 K": 0.809, "400 K": 0.863, "500 K": 0.891, "600 K": 0.908}, "notes_on_the_results": {"cautions": ["In this cell, the Bragg reflections are near or over our limit for a glass, so there may be some crystalline order."]}}, "dielectric_response": {"method": "Perturbation theory in r²SCAN+rVV10 by our DFT code, on a shifted 2×2×2 mesh, with the ions' part from the harmonic modes at Γ. One soft mode can dominate that part in a cell.", "known_error": "These weren't themselves checked against measurements. In 356 oxide cells both constants were a median 2% above those of a method in VASP, whose static constant erred by about 25% against measured oxides. That one was 1.6 to 1.8 times too high for five of nine films with much La or Zr, and only 0.4 to 0.6 of the four highest measured constants, those of Nb₂O₅, SrTa₂O₆, LaLuO₃ and a bismuth borate.", "electronic_dielectric_constant": 4.56, "static_dielectric_constant": 17.9, "mean_born_charges_e": {"In": 3.31, "O": -2.2, "W": 6.7, "Zn": 2.13}}, "notes_on_the_results": {"remarks": ["1 of the 6 melts showed Bragg peaks at first, and ended amorphous only when cooled again, faster."]}, "run_times": ["r²SCAN+rVV10 relaxation, perturbation theory with a field and Allen–Feldman sums in our DFT code (98 atoms): 575 s on 16 vCPUs (AMD EPYC)."]}